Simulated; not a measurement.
{"subject": "Diffusion of one Cu adatom on bare anatase TiO₂(101)", "series": ["Adatoms on bare anatase TiO₂(101), in which the adatom changes", "Cu adatoms on bare faces of compounds and semiconductors, in which the substrate changes"], "substrate": "The cell has Ti₄₈O₉₆ and one adatom, in 11.33 × 10.25 Å at 90°, and is 28.3 Å high. The slab was cut from the bulk crystal, with 4 corrugated layers, of which the lowest is held. Its back is bare. Its lattice constants are r²SCAN+rVV10's. The clean slab was relaxed in each semilocal method, also from one random shake, which found nothing lower by over 0.02 eV.", "method": {"r²SCAN+rVV10": "Plane-wave PAW in the DFT code, with a cutoff of 570 eV (the middle of a smooth one), 2 × 2 k-points shifted off Γ, Gaussian smearing of 0.01 eV extrapolated to zero, and a dipole correction. Spin is collinear, with a free moment. Each site and saddle is converged to 0.03 eV/Å on DFT's own forces, and each saddle's DFT curvature along its path is negative or nearly zero, unless a doubt says otherwise. Forces had an SCF tolerance of 1e-6 eV an atom, which is looser than the default. Each energy had the default, and the program's search for lower electronic states.", "rev-vdW-DF2": "Converged in the same way in the same cell, with a cutoff of 510 eV. Its points began at r²SCAN+rVV10's, and it had no search of its own for other sites or paths.", "PBEsol": "Converged in the same way in the same cell, with a cutoff of 510 eV. Its points began at r²SCAN+rVV10's, and it had no search of its own for other sites or paths.", "HSE06+D3(BJ)": "Single points on r²SCAN+rVV10's structures, at 510 eV, with the search for lower electronic states. D3 has its published weights, under which its coefficients can jump along a path, so the barriers are HSE06's without it. Only each route's highest saddle was repeated.", "search": "The learned potential PET-MAD-S v1.6.0, corrected to this case's 136 r²SCAN+rVV10 points, proposed the structures. From 14 unlike places it found 4 sites and traced 10 paths between sites. Exchange with the surface's atoms isn't covered. Every energy here is DFT's, but which sites a saddle joins, and the stability of each point in other directions, rest on that corrected potential. Its last rounds also let routes stop at minima beneath the surface that lie above the lowest site, and those then count among its sites.", "left_out": "The energies have no zero-point or thermal part, and no spin–orbit coupling. The cell is neutral, and the surface has no defects but those named."}, "known_errors": ["Against 87 measured barriers on flat faces, mostly of metals, r²SCAN+rVV10's median error is 26% (0.08 eV), more often too high than too low, which misses our mark of 20%. Between cases that share an adatom or a substrate and differ by over 0.1 eV, it has the right order in 169 of 186 pairs, with a mean error of 47% of the mean difference. The measurements have errors too, and those of different laboratories sometimes differ severalfold. Only 9 of them aren't on metals (Ge(001), Si(001), TiO2(110), graphene), and there the median error is 31% (0.09 eV), or 26% in PBEsol.", "Against 26 measured adsorption energies of metal atoms, nearly all on metals, r²SCAN+rVV10's median error is 26% (0.53 eV; always guessing the measured median gives 15%), and it binds too strongly in 21. That misses our mark of 10%.", "A harder search from other starts, begun on another potential, was made for 19 random cases of this sort (4 slower ones, on the less symmetric faces above all, had not ended, and may do worse). It changed 1 of 18 barriers by over 0.03 eV (+0.12 eV), and 3 more had a value in only one of the searches. Rearranged structures are only met by chance, and it met one over 0.1 eV below the usual search's lowest in 4 of those cases. In one its lowest site was 0.1 eV (3%) lower.", "Thicker or wider slabs of this sort weren't tried with an adatom."], "meanings": "An adsorption energy is from the clean slab and the free atom, and is negative where the atom binds. A barrier for hopping is the highest saddle on the lowest route that was found from the adatom's lowest site to a copy of it, less that site's energy. A structure counts as rearranged, and not as a site, if an atom of the slab has left its place, or if the adatom lies over 2 Å below where it would touch the slab from above (by covalent radii).", "doubts": ["Some of these results are doubtful; see the notes after them."], "energies_eV": {"barrier for hopping, in the easiest direction": {"r²SCAN+rVV10": 1.145, "rev-vdW-DF2": 1.021, "PBEsol": 1.118, "HSE06": 1.005}, "adsorption energy": {"r²SCAN+rVV10": -2.545, "rev-vdW-DF2": -2.12, "PBEsol": -2.548, "HSE06+D3(BJ)": -1.884}}, "not_found": ["The barrier for hopping in any other direction isn't given in r²SCAN+rVV10, rev-vdW-DF2, PBEsol and HSE06, as r²SCAN+rVV10's lowest route runs beneath the surface, and none on the surface was kept to compare it with. That route's top lies 1.44, 1.53, 1.29 and 1.72 eV above the site."], "agreement_between_methods": ["The barrier for hopping spans 0.140 eV among these 4 methods, or 13% of their mean size.", "The adsorption energy spans 0.664 eV among these 4 methods, or 29% of their mean size.", "They agree on the sign of each energy that more than one of them gives."], "rates_per_second": {"about": "At 25, 100, 250 and 400 °C, for crossing one copy of that saddle from the site that its barrier counts from, by transition-state theory with no tunnelling or recrossing. Every method takes r²SCAN+rVV10's prefactors, which treat the adatom alone, on a held slab, as a quantum harmonic oscillator. The prefactors haven't been checked against measurements, and an error of 0.1 eV in a barrier changes a rate 49-fold at 25 °C and 5.6-fold at 400 °C.", "hopping, in the easiest direction": {"prefactor": "2.3e12, 2.3e12, 2.3e12, 2.3e12 (from vibrations of 2.3, 3.2 and 8.4 THz at the site, and 4.3 and 6.3 THz across the saddle)", "r²SCAN+rVV10": "1.0e-7, 7.9e-4, 2.1e1, 6.1e3", "rev-vdW-DF2": "1.3e-5, 3.7e-2, 3.3e2, 5.2e4", "PBEsol": "3.0e-7, 1.8e-3, 3.9e1, 9.7e3", "HSE06": "2.4e-5, 6.2e-2, 4.8e2, 6.8e4", "fastest_over_slowest": "2.3e2, 78, 22, 11"}}, "routes_in_r²SCAN+rVV10": {"barrier for hopping, in the easiest direction": "The route runs along [010]. On the corrected potential the route has 2 moves, of 2.4 and 2.4 Å, and advances by (-3.8, 0.0) Å."}, "sites_and_saddles_in_r²SCAN+rVV10": {"lowest site": {"nearest_neighbours_A": "2 O at 1.87, 1 O at 2.34, 1 O at 2.52, 2 Ti at 2.92, 2 Ti at 2.93", "height_over_the_clean_slab's_outermost_atom_A": 0.42, "most_displaced_atom_of_the_slab": "Ti, by 0.11 Å", "adatom's_Bader_charge_e": 0.73, "adatom's_Hirshfeld_moment_muB": 0.0, "cell's_moment_muB": 1.0, "highest_filled_and_lowest_empty_level_at_the_sampled_k_points_from_the_vacuum_eV": {"HSE06+D3(BJ)": [-4.25, -4.01]}, "atoms_around_the_adatom_A": "Cu 0.00 0.00 0.00; O 1.83 -0.15 -0.36; O -1.83 -0.15 -0.36; O 0.00 1.44 -1.85; O 0.00 -2.26 -1.12; Ti -1.93 -1.76 -1.31; Ti 1.93 -1.76 -1.31; Ti -1.92 1.09 -1.93; Ti 1.92 1.09 -1.93; O -1.94 -0.78 -2.79; O 1.94 -0.78 -2.79; O -1.89 2.88 -1.10; O 1.89 2.88 -1.10; Ti 0.00 3.41 -1.31"}, "saddle of the hop in the easiest direction": {"energy_over_the_lowest_site_eV": 1.145, "nearest_neighbours_A": "1 O at 1.89, 1 O at 2.13, 1 O at 2.17, 1 Ti at 2.53, 1 Ti at 2.81", "height_over_the_clean_slab's_outermost_atom_A": 0.66, "most_displaced_atom_of_the_slab": "Ti, by 0.22 Å", "adatom's_Bader_charge_e": 0.77, "adatom's_Hirshfeld_moment_muB": 0.0, "cell's_moment_muB": 1.0, "highest_filled_and_lowest_empty_level_at_the_sampled_k_points_from_the_vacuum_eV": {"HSE06+D3(BJ)": [-3.95, -3.72]}, "adatom's_rough_share_of_the_motion_along_the_path": 0.88, "atoms_around_the_adatom_A": "Cu 0.00 0.00 0.00; O 1.00 -1.49 -0.59; O -0.86 0.13 -1.94; O 0.97 1.56 -1.15; Ti 1.07 -0.25 -2.28; Ti -0.91 2.17 -1.54; O -2.73 -1.41 -0.64; O -2.77 1.62 -1.34; Ti -2.78 -0.23 -2.09; O 2.86 0.14 -2.05; Ti 1.02 -3.03 -1.54; O 1.04 -2.06 -3.05; O -0.88 -3.51 -1.35; Ti 2.88 2.13 -1.48; O -0.91 3.73 -0.67"}, "saddle of the hop in another direction, whose barrier isn't given": {"energy_over_the_lowest_site_eV": 1.444, "nearest_neighbours_A": "1 O at 1.86, 1 O at 1.91, 1 O at 2.31, 1 O at 2.32, 2 O at 2.40, 2 Ti at 2.50, 2 Ti at 2.51", "height_over_the_clean_slab's_outermost_atom_A": -1.28, "most_displaced_atom_of_the_slab": "O, by 0.19 Å", "adatom's_Bader_charge_e": 0.74, "adatom's_Hirshfeld_moment_muB": 0.0, "cell's_moment_muB": 1.0, "highest_filled_and_lowest_empty_level_at_the_sampled_k_points_from_the_vacuum_eV": {"HSE06+D3(BJ)": [-4.39, -4.2]}, "adatom's_rough_share_of_the_motion_along_the_path": 0.91, "atoms_around_the_adatom_A": "Cu 0.00 0.00 0.00; O 0.00 1.85 -0.15; O 0.00 -1.82 0.58; O 1.93 0.26 1.25; O -1.93 0.26 1.25; O 2.07 -0.48 -1.11; O -2.07 -0.48 -1.11; Ti 2.00 1.50 -0.19; Ti -2.00 1.50 -0.19; Ti 2.05 -1.38 0.42; Ti -2.05 -1.38 0.42; O 0.00 -0.35 -2.98; O 1.90 1.81 -2.15; O -1.91 1.81 -2.15; Ti 1.90 0.06 -3.05; Ti -1.90 0.06 -3.05; Ti 0.00 -3.68 -0.16; Ti 0.00 3.80 0.43; O 1.91 -3.32 -0.08; O -1.91 -3.32 -0.08; O 1.91 3.27 0.62; O -1.91 3.27 0.62; O 0.00 -3.29 -2.15"}, "other site 1": {"energy_over_the_lowest_site_eV": 0.89, "nearest_neighbours_A": "1 O at 1.83, 1 O at 1.88, 1 Ti at 2.50", "height_over_the_clean_slab's_outermost_atom_A": 0.79, "most_displaced_atom_of_the_slab": "O, by 0.32 Å", "adatom's_Bader_charge_e": 0.74, "adatom's_Hirshfeld_moment_muB": 0.0, "cell's_moment_muB": 1.0, "atoms_around_the_adatom_A": "Cu 0.00 0.00 0.00; O 0.00 -1.72 -0.64; O 0.00 1.49 -1.14; Ti 0.00 -0.46 -2.46; O 1.83 -0.01 -2.16; O -1.83 -0.01 -2.16; Ti 1.90 1.97 -1.61; Ti -1.90 1.97 -1.61; Ti 0.00 -3.22 -1.62; O 0.00 -2.24 -3.15; O 3.75 -1.57 -0.79; O -3.75 -1.57 -0.79; O 1.96 3.57 -0.77; O -1.96 3.57 -0.77"}}, "clean_surface": {"band_edges_on_a_Γ_centred_2x2_mesh_from_the_vacuum_eV": {"r²SCAN+rVV10": [-7.74, -4.99], "HSE06+D3(BJ)": [-8.47, -4.58]}, "the_same_at_the_k_points_of_the_adatom's_runs,_which_can_miss_the_edges": {"r²SCAN+rVV10": [-7.77, -4.86], "HSE06+D3(BJ)": [-8.5, -4.44]}}, "free_atom": {"moment_muB": {"r²SCAN+rVV10": 1.0, "rev-vdW-DF2": 1.0, "PBEsol": 1.0, "HSE06+D3(BJ)": 1.0}}, "notes_on_the_results": {"doubts": ["On the corrected potential, an endless route that avoids the lowest site has its top above that site by only 0.96 eV in r²SCAN+rVV10. So diffusion over long distances may need less than the barrier here, which includes leaving that site.", "For the lowest site, saddle of the hop in the easiest direction and saddle of the hop in another direction, the program warned in HSE06+D3(BJ) that the gap may close between the k-points."]}, "run_times": ["r²SCAN+rVV10 relaxation of a clean slab (144 atoms): 575 s on 16 vCPUs (Intel Xeon).", "search for sites and paths on the learned potential PET-MAD-S v1.6.0 (145 atoms): 562 s on 16 vCPUs (AMD EPYC).", "r²SCAN+rVV10 single points that steer the search in the DFT code, 16 runs (145 atoms): 215 to 810 s each on 16 vCPUs (AMD EPYC, Intel Xeon).", "search for sites and paths on the learned potential PET-MAD-S v1.6.0, corrected to the DFT points so far, 14 runs (145 atoms): 610 to 6,099 s each on 16 vCPUs (AMD EPYC, Intel Xeon).", "r²SCAN+rVV10 points that settle a minimum, and its search for lower states, in the DFT code, 2 runs (145 atoms): 925 to 1,089 s each on 16 vCPUs (AMD EPYC, Intel Xeon).", "r²SCAN+rVV10 points that settle a saddle, and its search for lower states, in the DFT code, 17 runs (145 atoms): 667 to 18,764 s each on 16 vCPUs (AMD EPYC, AMD EPYC 9755, Intel Xeon, Intel Xeon Platinum 8488C).", "r²SCAN+rVV10 single point of a clean slab, with the search for lower states, in the DFT code (144 atoms): 631 s on 16 vCPUs (Intel Xeon).", "r²SCAN+rVV10 states of a free atom in the DFT code (1 atoms): 40 s on 8 vCPUs (AMD EPYC).", "r²SCAN+rVV10 single point of a clean slab, for its band edges, in the DFT code (144 atoms): 10 s on one H200.", "r²SCAN+rVV10 single points for the adatom's vibrations in the DFT code, 3 runs (145 atoms): 823 to 2,051 s each on 16 vCPUs (AMD EPYC 9755, Intel Xeon).", "rev-vdW-DF2 relaxation of a clean slab, 2 runs (144 atoms): 95 to 493 s each on 16 vCPUs (AMD EPYC 9755, Intel Xeon).", "rev-vdW-DF2 single point of a clean slab, with the search for lower states, in the DFT code (144 atoms): 409 s on 16 vCPUs (Intel Xeon).", "rev-vdW-DF2 states of a free atom in the DFT code (1 atoms): 20 s on 8 vCPUs (AMD EPYC).", "rev-vdW-DF2 points that settle a minimum, and its search for lower states, in the DFT code (145 atoms): 959 s on 16 vCPUs (Intel Xeon).", "rev-vdW-DF2 points that settle a saddle, and its search for lower states, in the DFT code, 2 runs (145 atoms): 597 to 690 s each on 16 vCPUs (Intel Xeon).", "PBEsol relaxation of a clean slab, 2 runs (144 atoms): 51 to 389 s each on 16 vCPUs (AMD EPYC 9755).", "PBEsol single point of a clean slab, with the search for lower states, in the DFT code (144 atoms): 182 s on 16 vCPUs (Intel Xeon 6975P-C).", "PBEsol states of a free atom in the DFT code (1 atoms): 11 s on 8 vCPUs (AMD EPYC).", "PBEsol points that settle a minimum, and its search for lower states, in the DFT code (145 atoms): 512 s on 16 vCPUs (AMD EPYC).", "PBEsol points that settle a saddle, and its search for lower states, in the DFT code, 2 runs (145 atoms): 501 to 793 s each on 16 vCPUs (AMD EPYC, Intel Xeon).", "HSE06+D3(BJ) single point of a clean slab, with the search for lower states, in the DFT code (144 atoms): 79 s on one H100.", "HSE06+D3(BJ) states of a free atom in the DFT code (1 atoms): 29 s on 8 vCPUs (AMD EPYC).", "HSE06+D3(BJ) single point of a clean slab, for its band edges, in the DFT code (144 atoms): 15 s on one H100.", "HSE06+D3(BJ) single points, with the search for lower states, in the DFT code (145 atoms): 257 s on one H100."]}